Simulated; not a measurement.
{"formula": "K2CeSb2S6", "space_group": "C2/m", "property": "orbital make-up of the electronic states", "method": {"name": "r²SCAN+rVV10, with Löwdin's projections of the states", "program": "our DFT code", "known_error": "In our tests on 61 crystals, our DFT code and VASP agreed within 0.05 eV on a centre and 1 point on a share nine times in ten, but another choice of orbitals often changes a share by 10 to 60% of itself, and typically moves a centre by 0.1 eV, or by 0.3 for an early metal's d and 0.7 for a metal's p."}, "notes": ["Our DFT code projects the states on free atoms' orbitals, made orthogonal by Löwdin's method, and our own script averages over energy, so counts and shares are approximate.", "A shell's centre is the mean energy of the middle 80% of its filled states, over all its element's atoms, and its marks are the means around their 10% and 90% points. Its count includes its share of the bonds, so a formally empty shell has one too.", "Energies are from the valence-band top, and states are counted down to −12 eV, or −17 for K 3p, Ce 5d, Sb 5s, Sb 5p and S 3p. A shell may have gaps between its marks, so its centre is a mean and needn't be a level. Weight in a distant band can pull a mark far out, and the centre too.", "The shares of the highest filled and the lowest empty state are means over any states that are degenerate with them. Those within 0.3 eV can differ, since a flatter band nearby can outweigh that state.", "The rest of the states lies in shells that aren't named, such as most elements' outer s, or in no orbital, as between the atoms. Most metals' empty p shells aren't projected on, so their neighbours' counts and shares take in part of that weight.", "The d shell of Ce is wide enough to take in part of the neighbours' states, so its weight in the filled states can be too high.", "These states are calculated without spin–orbit coupling, which would split Ce 4f and Sb 5p.", "The remaining notes are on the crystal's structure and ground state.", "r²SCAN leaves the 4f electron of trivalent Ce at the Fermi level, which can make an insulator a metal. A partly filled 4f shell has several states in r²SCAN, and a calculation can end in one that is up to 0.1 eV per atom above the lowest.", "Without spin–orbit coupling, a narrow gap in r²SCAN+rVV10 of a compound of Sb, Te, Hg or Tl can be too wide as well as too narrow."], "caution": "The crystal's structure or ground state is in some doubt; see the notes after the results.", "structure": {"cell": {"a": 6.944, "b": 12.079, "c": 7.748, "beta": 107.91}, "sites": [["K", "4g", 0, 0.168, 0], ["Ce", "2c", 0, 0, 0.5], ["Sb", "4h", 0, 0.3313, 0.5], ["S", "4i", 0.2592, 0, 0.2999], ["S", "8j", 0.2324, 0.168, 0.6993]], "relaxed_in": "r²SCAN+rVV10", "starting_structure": "a calculated one from the Alexandria database"}, "values": {"filled_shells": {"K 3p": {"electrons_per_atom": 6.0, "centre_eV": -13.65, "lower_mark_eV": -13.8, "upper_mark_eV": -13.3}, "Ce 5d": {"electrons_per_atom": 2.1, "centre_eV": null, "lower_mark_eV": null, "upper_mark_eV": -0.7}, "Ce 4f": {"electrons_per_atom": 1.0, "centre_eV": -1.24, "lower_mark_eV": -2.3, "upper_mark_eV": -0.2}, "Sb 5s": {"electrons_per_atom": 1.9, "centre_eV": -7.81, "lower_mark_eV": -12.9, "upper_mark_eV": -0.5}, "Sb 5p": {"electrons_per_atom": 2.2, "centre_eV": null, "lower_mark_eV": null, "upper_mark_eV": -2.9}, "S 3p": {"electrons_per_atom": 4.7, "centre_eV": -2.39, "lower_mark_eV": -4.6, "upper_mark_eV": -1.1}}, "shares_within_0.3_eV_of_the_valence_band_top_percent": {"S 3p": 61, "Sb 5s": 19, "Ce 4f": 13, "Ce 5d": 3, "Sb 5p": 1, "the rest": 3}, "shares_within_0.3_eV_of_the_conduction_band_bottom_percent": {"Ce 4f": 96, "S 3p": 3, "Sb 5p": 1, "the rest": 1}, "shares_of_the_highest_filled_state_percent": {"S 3p": 61, "Ce 4f": 19, "Sb 5s": 18, "the rest": 2}, "shares_of_the_lowest_empty_state_percent": {"Ce 4f": 99}}, "ground_state": {"method": "r²SCAN+rVV10", "program": "our DFT code", "energy_above_hull_meV_per_atom": 59, "magnetic_order": "none"}, "notes_on_the_results": {"notes": ["Part of Ce 5d lies far down, among the s bands, which pull its lower mark down to −12.5 eV, and can pull its centre too, which comes out at −4.03 eV, so neither is given as a value.", "Part of Sb 5p lies far down, among the s bands, which pull its lower mark down to −12.2 eV, and can pull its centre too, which comes out at −4.76 eV, so neither is given as a value.", "The highest energy at which K 3p holds most of the states is −13.42 eV, with no empty range between that and the next filled states.", "The remaining notes are on the crystal's structure and ground state.", "Its Ce comes out tetravalent, with no moment, which is doubtful in a compound without N, O, F or Cl: in our tests Ce was trivalent in all 30 such compounds that had a gap and a measured structure, though most of their formulas ask for that. So the real crystal, if it exists, may have moments on Ce, and then a narrower gap or none, whatever the method's usual error."]}, "run_times": {"this_property": ["Our DFT code, r²SCAN+rVV10 single point with density of states (11 atoms, 100 k-points, 800-point k-mesh for the density of states): 50 s on 16 vCPUs (Intel Xeon)."]}}